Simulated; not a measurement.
{"formula": "Li4Al3Ge3O12Cl", "space_group": "P-43n", "property": "refractive index and optical absorption", "method": {"name": "r²SCAN by independent particles, moved to HSE06's gap, without excitons, local fields, phonons or spin–orbit coupling", "program": "dft", "known_error": "In our tests on 54 crystals with direct gaps over 1.2 eV, it missed the refractive index measured below the gap by 3% on average, while Abbe numbers were about a quarter too high, and absorption near the edge was often only half the measured."}, "notes": ["The remaining notes are on the crystal's structure and ground state.", "The gap in r²SCAN is typically 20 to 30% too narrow, by our tests."], "values": {"refractive_index_at_long_wavelengths": 1.58, "electronic_permittivity": 2.49, "refractive_index_at_589_nm": 1.59, "abbe_number": 56, "onset_of_direct_absorption_at_1_per_μm_eV": 5.97, "onset_above_band_gap_eV": 0.03, "onset_of_direct_absorption_at_10_per_μm_eV": 6.91, "direct_absorption_at_589_nm_per_μm": 0, "efficiency_of_an_ideal_solar_cell_0.5_μm_thick_by_direct_absorption_percent": 0.0}, "structure": {"cell": {"a": 8.591}, "sites": [["Li", "8e", 0.1717, 0.1717, 0.1717], ["Al", "6c", 0.25, 0.5, 0], ["Ge", "6d", 0.25, 0, 0.5], ["O", "24i", 0.1002, 0.3634, 0.6371], ["Cl", "2a", 0, 0, 0]], "relaxed_in": "r²SCAN", "starting_structure": "a calculated one from the Materials Project"}, "ground_state": {"method": "r²SCAN", "program": "dft", "energy_above_hull_meV_per_atom": 12, "magnetic_order": "none"}, "notes_on_the_results": {"notes": ["Every transition is moved up by 0.94 eV, which makes the least direct gap 5.93 eV, as in HSE06. That is also its band gap.", "The transition across r²SCAN's least direct gap, at Γ, is allowed: its Kane energy 2|p|²/m is 2.05 eV, as a mean over polarisations. That is summed over the 3 transitions within about 0.03 eV of the lowest.", "Up to 13 eV, the mean ε₂, smoothed, has 5 peaks, of which the lowest in energy and the most prominent are 1.4 at 8.3 eV, 1.8 at 9.3 eV, 2.5 at 10.9 eV and 3.7 at 12.9 eV.", "The onsets share the error of HSE06's gap. In our tests on crystals other than halides to which it gave 4 to 6 eV, HSE06 missed 14 measured band gaps by 0.4 eV on average, nearly always too narrow, and 28 edges of absorption by as much, either way."]}, "run_times": {"this_property": ["HSE06 single point with band energies (46 atoms, 3×3×3 k-mesh, bands at 3 k-points): 45 s on 32 vCPUs (AMD EPYC).", "r²SCAN single point with independent-particle optics, 2 runs (46 atoms, 32 k-points): 45 s (1 k-point for the optics, 86 empty bands) and 18 min (136 empty bands) on 4 vCPUs (AMD EPYC).", "Together these used 1.7 vCPU-hours."]}}